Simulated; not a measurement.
{"material": "amorphous SiO₂ on GaP", "family": "amorphous insulators on silicon, germanium and other cubic channels", "design": {"channel": "GaP", "host": "Si", "guest": null, "share": 0.1, "nitrogen": 0}, "what": "one periodic stack of amorphous SiO₂ and GaP(001), with two interfaces", "formula": "Ga48O102P40Si45", "method": "A stack is periodic, with two abrupt interfaces on GaP(001), and has no native oxide, interlayer, hydrogen or fixed charge. Both of the channel's faces end in Ga. The insulator has just enough extra anions to take the electrons of the faces' cut bonds. The insulator was melted and quenched between the faces by the learned potential PET-MAD, with every mass set to 25 u, under restraints that keep the channel whole, its back bonds free of anions, the anions apart and the film unpolarised. Then r²SCAN relaxed it for up to about eight steps at one k-point, with the channel's inner planes held, and lined up the two sides by the potentials at their atoms. The insulator's edges are medians over 6 cells of the glass alone, which PET-MAD quenched and r²SCAN relaxed. They are from PBE0 with 1/ε∞ of exact exchange, in one snapshot of PET-MAD's zero-point and 300 K vibrations. The channel's edges are HSE06's at r²SCAN's lattice, with the valence edge raised as spin–orbit coupling raises r²SCAN's. The code is our DFT code, but for the channel's lattice and spin–orbit shift and the glass's ε∞, which are VASP's.", "check_against_measurements": {"summary": "This method failed its check, against internal photoemission from one group on 12 channels and photoemission from seven groups on silicon. Between channels, a change in the insulator's conduction edge over the channel's valence edge was 0.68 eV off (root mean square), where 0.5 was allowed and predicting no change gives 0.70. A change of insulator was 0.69 eV off for electrons, against 0.64, and 0.87 for holes, against 0.92. Without silica, both were about twice as far off as predicting no change. Against internal photoemission, the conduction edges of insulators other than silica lay 0.5 eV too low on silicon, on average, and 0.5 eV too high on germanium. Barriers for holes were 0.7 eV too high on average, and Al₂O₃'s and HfO₂'s on silicon 0.9 to 2.3 eV too high. Nine of the alloy channels weren't compared, SiGe among them. The channel's gap, which the barrier for electrons subtracts, is unchecked, as are the density, the permittivity and the bonds.", "properties": {}}, "caveats": ["The potential feels no long-range field, and it sets where the ions near the interface end up, and so the interface's dipole. Melting eight pairs again in r²SCAN moved their mean barriers by up to 0.7 eV, and the standard errors leave that out.", "A stack has a gap if r²SCAN gives it over 0.3 eV at its one k-point. The others are averaged in, and the mean is unsound if they are the majority.", "By our own rule, a cell is partly crystallised if its cations' strongest Bragg peak is over half a perfect crystal's. Glassy ones have 0.15 to 0.4 of it, and some lie between.", "The hybrid's gaps of these glasses can miss those of real films by about 2 eV either way. Silica's is 9.9 eV against a measured 8.9 (Afanas'ev and Stesmans, 2000)."], "this_stack": {"electron_barrier_ev": 3.372, "hole_barrier_ev": 4.221, "r2scan_gap_at_one_k_point_ev": 2.153}, "mean_of_all_stacks": {"electron_barrier_ev": 3.518, "hole_barrier_ev": 4.075, "percent_with_a_gap": 100.0}, "partly_crystallised": false, "strongest_bragg_peak_of_the_cations": 0.188, "mean_atom_of_the_channel_faces": {"bonds_to_insulator_anions": 1.875, "bonds_to_insulator_cations": 0.0, "bonds_along_the_face": 0.0, "share_with_under_four_bonds": 0.125}, "largest_force_left_ev_angstrom": 0.066, "quench_ps": 13.8, "structure_from_learned_potential": {"lattice_angstrom": [[10.9, 0.0, 0.0], [0.0, 10.9, 0.0], [0.0, 0.0, 30.979]], "sites_fractional": [["Ga", 0.9732, 0.9781, 0.4406], ["Ga", 0.2445, 0.2741, 0.4481], ["Ga", 0.0337, 0.5413, 0.4413], ["Ga", 0.2518, 0.7561, 0.4329], ["Ga", 0.5237, 0.0331, 0.4238], ["Ga", 0.7688, 0.2458, 0.44], ["Ga", 0.4849, 0.4738, 0.4443], ["Ga", 0.757, 0.7665, 0.4438], ["P", 0.1329, 0.389, 0.3971], ["P", 0.3659, 0.1456, 0.3949], ["P", 0.1205, 0.88, 0.3946], ["P", 0.3788, 0.6151, 0.398], ["P", 0.6299, 0.3732, 0.3987], ["P", 0.8856, 0.127, 0.3941], ["P", 0.6307, 0.8749, 0.3935], ["P", 0.8777, 0.6324, 0.3991], ["Ga", 0.0069, 0.2565, 0.3526], ["Ga", 0.2502, 0.0038, 0.3523], ["Ga", 0.9987, 0.7512, 0.3519], ["Ga", 0.2552, 0.5007, 0.3508], ["Ga", 0.5042, 0.2567, 0.3514], ["Ga", 0.7559, 0.0039, 0.3511], ["Ga", 0.5003, 0.7492, 0.3527], ["Ga", 0.7538, 0.5024, 0.3543], ["P", 0.125, 0.125, 0.3079], ["P", 0.375, 0.375, 0.3079], ["P", 0.125, 0.625, 0.3079], ["P", 0.375, 0.875, 0.3079], ["P", 0.625, 0.125, 0.3079], ["P", 0.875, 0.375, 0.3079], ["P", 0.625, 0.625, 0.3079], ["P", 0.875, 0.875, 0.3079], ["Ga", 0.0, 0.0, 0.2639], ["Ga", 0.25, 0.25, 0.2639], ["Ga", 0.0, 0.5, 0.2639], ["Ga", 0.25, 0.75, 0.2639], ["Ga", 0.5, 0.0, 0.2639], ["Ga", 0.75, 0.25, 0.2639], ["Ga", 0.5, 0.5, 0.2639], ["Ga", 0.75, 0.75, 0.2639], ["P", 0.125, 0.375, 0.2199], ["P", 0.375, 0.125, 0.2199], ["P", 0.125, 0.875, 0.2199], ["P", 0.375, 0.625, 0.2199], ["P", 0.625, 0.375, 0.2199], ["P", 0.875, 0.125, 0.2199], ["P", 0.625, 0.875, 0.2199], ["P", 0.875, 0.625, 0.2199], ["Ga", 0.0, 0.25, 0.1759], ["Ga", 0.25, 0.0, 0.1759], ["Ga", 0.0, 0.75, 0.1759], ["Ga", 0.25, 0.5, 0.1759], ["Ga", 0.5, 0.25, 0.1759], ["Ga", 0.75, 0.0, 0.1759], ["Ga", 0.5, 0.75, 0.1759], ["Ga", 0.75, 0.5, 0.1759], ["P", 0.125, 0.125, 0.1319], ["P", 0.375, 0.375, 0.1319], ["P", 0.125, 0.625, 0.1319], ["P", 0.375, 0.875, 0.1319], ["P", 0.625, 0.125, 0.1319], ["P", 0.875, 0.375, 0.1319], ["P", 0.625, 0.625, 0.1319], ["P", 0.875, 0.875, 0.1319], ["Ga", 0.0005, 0.0006, 0.089], ["Ga", 0.2541, 0.2388, 0.0865], ["Ga", 0.0057, 0.4923, 0.0877], ["Ga", 0.2617, 0.7407, 0.0902], ["Ga", 0.4984, 0.997, 0.088], ["Ga", 0.7552, 0.2495, 0.0888], ["Ga", 0.5052, 0.4934, 0.0879], ["Ga", 0.754, 0.7475, 0.089], ["P", 0.1263, 0.364, 0.0425], ["P", 0.365, 0.099, 0.0426], ["P", 0.138, 0.8712, 0.0517], ["P", 0.3754, 0.6143, 0.0431], ["P", 0.6333, 0.369, 0.0447], ["P", 0.8776, 0.1271, 0.0436], ["P", 0.6283, 0.8727, 0.0442], ["P", 0.8733, 0.6131, 0.0447], ["Ga", 0.0301, 0.2156, 0.9979], ["Ga", 0.2218, 0.9707, 0.9913], ["Ga", 0.999, 0.7569, 0.0163], ["Ga", 0.278, 0.4564, 0.0007], ["Ga", 0.4903, 0.24, 0.0102], ["Ga", 0.7333, 0.0201, 0.0029], ["Ga", 0.5403, 0.7046, 0.0098], ["Ga", 0.7408, 0.5011, 0.9964], ["O", 0.477, 0.6987, 0.7443], ["Si", 0.6345, 0.104, 0.5967], ["O", 0.7637, 0.9813, 0.7595], ["Si", 0.0008, 0.5296, 0.5833], ["O", 0.1853, 0.2006, 0.4949], ["O", 0.6986, 0.7579, 0.6028], ["O", 0.019, 0.6863, 0.8507], ["O", 0.5035, 0.1643, 0.6081], ["O", 0.6968, 0.5456, 0.5618], ["O", 0.6183, 0.0085, 0.899], ["Si", 0.9611, 0.8641, 0.6684], ["O", 0.1989, 0.2115, 0.7936], ["Si", 0.5677, 0.1235, 0.9272], ["O", 0.3219, 0.6318, 0.617], ["O", 0.2032, 0.5055, 0.9512], ["O", 0.206, 0.4194, 0.7501], ["O", 0.6774, 0.7086, 0.4907], ["O", 0.4362, 0.8773, 0.8954], ["Si", 0.3439, 0.2395, 0.8983], ["O", 0.0414, 0.0311, 0.776], ["O", 0.6362, 0.5379, 0.7218], ["O", 0.3031, 0.2143, 0.7177], ["Si", 0.495, 0.9738, 0.787], ["Si", 0.9068, 0.3797, 0.9153], ["O", 0.9019, 0.6405, 0.5843], ["Si", 0.4256, 0.7724, 0.5594], ["Si", 0.06, 0.8959, 0.7539], ["Si", 0.8049, 0.8452, 0.776], ["O", 0.2397, 0.7941, 0.8653], ["O", 0.5039, 0.9337, 0.7371], ["O", 0.0995, 0.2476, 0.6748], ["O", 0.1323, 0.103, 0.9758], ["O", 0.3805, 0.8628, 0.4474], ["O", 0.5856, 0.7963, 0.6756], ["O", 0.652, 0.1284, 0.4582], ["O", 0.1439, 0.6735, 0.4749], ["Si", 0.4746, 0.811, 0.7101], ["O", 0.2946, 0.7377, 0.5368], ["O", 0.8758, 0.8042, 0.905], ["Si", 0.2372, 0.8846, 0.8243], ["O", 0.248, 0.9695, 0.5047], ["O", 0.1731, 0.6652, 0.678], ["O", 0.0386, 0.508, 0.6335], ["O", 0.8591, 0.8798, 0.461], ["O", 0.5641, 0.4998, 0.4935], ["O", 0.9385, 0.4107, 0.56], ["O", 0.7522, 0.5522, 0.6453], ["Si", 0.6649, 0.3493, 0.8747], ["O", 0.7991, 0.6172, 0.8536], ["O", 0.4196, 0.1475, 0.9314], ["O", 0.9465, 0.7165, 0.6673], ["O", 0.1773, 0.0103, 0.8417], ["Si", 0.6351, 0.4975, 0.6713], ["O", 0.0742, 0.9043, 0.7015], ["O", 0.928, 0.1104, 0.7116], ["O", 0.5418, 0.2708, 0.5195], ["O", 0.9995, 0.4717, 0.8918], ["O", 0.2079, 0.5355, 0.8635], ["Si", 0.2796, 0.2944, 0.7611], ["O", 0.7129, 0.7407, 0.7596], ["O", 0.0341, 0.4871, 0.8054], ["O", 0.36, 0.388, 0.9002], ["O", 0.8139, 0.5157, 0.4924], ["Si", 0.3229, 0.7908, 0.9092], ["O", 0.5198, 0.1185, 0.786], ["O", 0.1653, 0.8289, 0.7824], ["O", 0.4064, 0.1983, 0.8531], ["O", 0.8119, 0.3398, 0.8779], ["O", 0.3328, 0.2284, 0.5565], ["Si", 0.4897, 0.2407, 0.8127], ["Si", 0.7347, 0.2486, 0.6629], ["Si", 0.1052, 0.1126, 0.8136], ["O", 0.6483, 0.9793, 0.6228], ["O", 0.6416, 0.6218, 0.9764], ["Si", 0.4376, 0.5529, 0.599], ["O", 0.2713, 0.8511, 0.9532], ["O", 0.1239, 0.0442, 0.5668], ["O", 0.0119, 0.0137, 0.9084], ["Si", 0.0988, 0.9081, 0.5871], ["Si", 0.2664, 0.7406, 0.6479], ["O", 0.3654, 0.9276, 0.8045], ["Si", 0.3838, 0.9344, 0.4925], ["Si", 0.7614, 0.6251, 0.5995], ["O", 0.0273, 0.4274, 0.4828], ["O", 0.9385, 0.8117, 0.7571], ["O", 0.9863, 0.9189, 0.6207], ["O", 0.6153, 0.3061, 0.8279], ["O", 0.0201, 0.1792, 0.8499], ["O", 0.3637, 0.646, 0.9145], ["O", 0.6182, 0.7433, 0.8796], ["O", 0.5179, 0.5352, 0.6419], ["O", 0.3499, 0.8119, 0.6829], ["O", 0.8111, 0.987, 0.9539], ["Si", 0.6062, 0.638, 0.7591], ["Si", 0.0642, 0.5444, 0.8523], ["O", 0.6491, 0.0738, 0.5454], ["O", 0.7366, 0.1996, 0.6133], ["Si", 0.3622, 0.2038, 0.6073], ["Si", 0.0402, 0.6031, 0.6744], ["Si", 0.1524, 0.701, 0.5284], ["O", 0.8296, 0.8447, 0.8273], ["O", 0.2791, 0.1088, 0.637], ["Si", 0.5987, 0.8422, 0.6265], ["O", 0.6318, 0.3501, 0.6711], ["O", 0.361, 0.3748, 0.4803], ["Si", 0.651, 0.6128, 0.8566], ["Si", 0.4103, 0.3351, 0.5302], ["O", 0.8283, 0.9177, 0.6825], ["O", 0.6057, 0.1193, 0.9789], ["O", 0.477, 0.8702, 0.5253], ["O", 0.4608, 0.8402, 0.6048], ["Si", 0.5842, 0.1367, 0.5051], ["Si", 0.0617, 0.1517, 0.9004], ["O", 0.4967, 0.6457, 0.5633], ["O", 0.3212, 0.3196, 0.6392], ["O", 0.9843, 0.2527, 0.9326], ["O", 0.0165, 0.0403, 0.4914], ["O", 0.4005, 0.3567, 0.985], ["Si", 0.5693, 0.8838, 0.8739], ["O", 0.6188, 0.4894, 0.8837], ["O", 0.0084, 0.8491, 0.9698], ["O", 0.072, 0.8148, 0.5464], ["O", 0.586, 0.9112, 0.8226], ["O", 0.8454, 0.4282, 0.9588], ["O", 0.4623, 0.0621, 0.4851], ["O", 0.2024, 0.1994, 0.9017], ["O", 0.4136, 0.4366, 0.568], ["Si", 0.0602, 0.4447, 0.7568], ["Si", 0.2438, 0.2227, 0.6702], ["O", 0.7009, 0.1333, 0.6945], ["Si", 0.9012, 0.4021, 0.5086], ["Si", 0.6837, 0.5722, 0.51], ["Si", 0.1408, 0.0717, 0.5147], ["O", 0.1159, 0.5775, 0.5542], ["O", 0.9887, 0.3162, 0.7478], ["Si", 0.883, 0.7392, 0.8589], ["Si", 0.9734, 0.247, 0.7019], ["Si", 0.7999, 0.0359, 0.7124], ["O", 0.4095, 0.3308, 0.7824], ["O", 0.867, 0.3093, 0.673], ["O", 0.6177, 0.2544, 0.9108], ["O", 0.5922, 0.5922, 0.8087], ["O", 0.2069, 0.8412, 0.6153], ["O", 0.8306, 0.2798, 0.4932], ["Si", 0.9255, 0.9164, 0.9339], ["O", 0.0123, 0.5378, 0.72], ["Si", 0.2852, 0.517, 0.908]]}, "structure_after_r2scan": {"lattice_angstrom": [[10.9, 0.0, 0.0], [0.0, 10.9, 0.0], [0.0, 0.0, 30.979]], "sites_fractional": [["Ga", 0.9657, 0.975, 0.4401], ["Ga", 0.2416, 0.2703, 0.4453], ["Ga", 0.0281, 0.5395, 0.4408], ["Ga", 0.2457, 0.7565, 0.4322], ["Ga", 0.5158, 0.0282, 0.4237], ["Ga", 0.7582, 0.2421, 0.4406], ["Ga", 0.4746, 0.4745, 0.443], ["Ga", 0.7548, 0.7635, 0.4438], ["P", 0.1285, 0.3889, 0.3965], ["P", 0.3635, 0.1441, 0.3938], ["P", 0.1166, 0.8818, 0.394], ["P", 0.3739, 0.6168, 0.3972], ["P", 0.6246, 0.3731, 0.3993], ["P", 0.8786, 0.1256, 0.3947], ["P", 0.6299, 0.8748, 0.3941], ["P", 0.8724, 0.6287, 0.3983], ["Ga", 0.0036, 0.2545, 0.3527], ["Ga", 0.2484, 0.0016, 0.3517], ["Ga", 0.9962, 0.7492, 0.3521], ["Ga", 0.2526, 0.4999, 0.3502], ["Ga", 0.5031, 0.2558, 0.3511], ["Ga", 0.7532, 0.0025, 0.3507], ["Ga", 0.4997, 0.7486, 0.3527], ["Ga", 0.7512, 0.4998, 0.3539], ["P", 0.125, 0.125, 0.3079], ["P", 0.375, 0.375, 0.3079], ["P", 0.125, 0.625, 0.3079], ["P", 0.375, 0.875, 0.3079], ["P", 0.625, 0.125, 0.3079], ["P", 0.875, 0.375, 0.3079], ["P", 0.625, 0.625, 0.3079], ["P", 0.875, 0.875, 0.3079], ["Ga", 0.0, 0.0, 0.2639], ["Ga", 0.25, 0.25, 0.2639], ["Ga", 0.0, 0.5, 0.2639], ["Ga", 0.25, 0.75, 0.2639], ["Ga", 0.5, 0.0, 0.2639], ["Ga", 0.75, 0.25, 0.2639], ["Ga", 0.5, 0.5, 0.2639], ["Ga", 0.75, 0.75, 0.2639], ["P", 0.125, 0.375, 0.2199], ["P", 0.375, 0.125, 0.2199], ["P", 0.125, 0.875, 0.2199], ["P", 0.375, 0.625, 0.2199], ["P", 0.625, 0.375, 0.2199], ["P", 0.875, 0.125, 0.2199], ["P", 0.625, 0.875, 0.2199], ["P", 0.875, 0.625, 0.2199], ["Ga", 0.0, 0.25, 0.1759], ["Ga", 0.25, 0.0, 0.1759], ["Ga", 0.0, 0.75, 0.1759], ["Ga", 0.25, 0.5, 0.1759], ["Ga", 0.5, 0.25, 0.1759], ["Ga", 0.75, 0.0, 0.1759], ["Ga", 0.5, 0.75, 0.1759], ["Ga", 0.75, 0.5, 0.1759], ["P", 0.125, 0.125, 0.1319], ["P", 0.375, 0.375, 0.1319], ["P", 0.125, 0.625, 0.1319], ["P", 0.375, 0.875, 0.1319], ["P", 0.625, 0.125, 0.1319], ["P", 0.875, 0.375, 0.1319], ["P", 0.625, 0.625, 0.1319], ["P", 0.875, 0.875, 0.1319], ["Ga", 0.998, 0.0019, 0.0883], ["Ga", 0.2503, 0.2426, 0.0862], ["Ga", 0.0013, 0.4969, 0.0872], ["Ga", 0.2577, 0.7443, 0.09], ["Ga", 0.4951, 0.0003, 0.0876], ["Ga", 0.7518, 0.2524, 0.0886], ["Ga", 0.5018, 0.4968, 0.0877], ["Ga", 0.751, 0.751, 0.0879], ["P", 0.1219, 0.369, 0.0421], ["P", 0.3602, 0.1027, 0.0419], ["P", 0.135, 0.8735, 0.0499], ["P", 0.3691, 0.6166, 0.043], ["P", 0.6287, 0.3726, 0.0442], ["P", 0.8701, 0.1277, 0.0426], ["P", 0.6238, 0.8781, 0.0428], ["P", 0.8691, 0.617, 0.0429], ["Ga", 0.0225, 0.2204, 0.999], ["Ga", 0.2141, 0.9795, 0.9899], ["Ga", 0.9938, 0.7616, 0.0137], ["Ga", 0.2714, 0.4627, 0.9987], ["Ga", 0.483, 0.2476, 0.0098], ["Ga", 0.7212, 0.0286, 0.9999], ["Ga", 0.5305, 0.7113, 0.0093], ["Ga", 0.7303, 0.5085, 0.9957], ["O", 0.4608, 0.7112, 0.7443], ["Si", 0.6128, 0.1123, 0.5964], ["O", 0.7465, 0.9915, 0.7574], ["Si", 0.9785, 0.5364, 0.5819], ["O", 0.1774, 0.1968, 0.4911], ["O", 0.6779, 0.768, 0.6009], ["O", 0.003, 0.6947, 0.8472], ["O", 0.4824, 0.1739, 0.6075], ["O", 0.6761, 0.5518, 0.561], ["O", 0.6001, 0.0197, 0.8965], ["Si", 0.9412, 0.8759, 0.6653], ["O", 0.1793, 0.2292, 0.7913], ["Si", 0.5498, 0.1346, 0.9249], ["O", 0.2983, 0.6357, 0.6169], ["O", 0.1926, 0.5173, 0.9503], ["O", 0.1855, 0.4341, 0.7463], ["O", 0.6673, 0.713, 0.4901], ["O", 0.4177, 0.8884, 0.8912], ["Si", 0.3256, 0.2501, 0.8954], ["O", 0.0257, 0.0463, 0.7719], ["O", 0.6171, 0.5484, 0.7209], ["O", 0.2784, 0.2259, 0.7148], ["Si", 0.478, 0.987, 0.7843], ["Si", 0.8879, 0.3876, 0.9125], ["O", 0.8801, 0.648, 0.5823], ["Si", 0.4062, 0.7789, 0.5588], ["Si", 0.0436, 0.9101, 0.7505], ["Si", 0.7893, 0.8562, 0.7742], ["O", 0.219, 0.8092, 0.8625], ["O", 0.484, 0.9452, 0.7344], ["O", 0.0763, 0.2595, 0.6706], ["O", 0.1258, 0.113, 0.9759], ["O", 0.3754, 0.8677, 0.4452], ["O", 0.5645, 0.802, 0.674], ["O", 0.6383, 0.1255, 0.4587], ["O", 0.1343, 0.6729, 0.4737], ["Si", 0.4549, 0.8197, 0.7088], ["O", 0.2762, 0.7403, 0.5369], ["O", 0.8682, 0.8147, 0.9034], ["Si", 0.2198, 0.8993, 0.8213], ["O", 0.2281, 0.9645, 0.4995], ["O", 0.1502, 0.6724, 0.6781], ["O", 0.0153, 0.518, 0.6324], ["O", 0.881, 0.8505, 0.461], ["O", 0.5412, 0.5108, 0.4936], ["O", 0.9174, 0.4163, 0.5594], ["O", 0.7292, 0.5628, 0.644], ["Si", 0.6452, 0.3617, 0.8726], ["O", 0.783, 0.6294, 0.8532], ["O", 0.4012, 0.1558, 0.9276], ["O", 0.9255, 0.7283, 0.665], ["O", 0.1598, 0.0257, 0.8381], ["Si", 0.6134, 0.5075, 0.6705], ["O", 0.055, 0.9169, 0.6979], ["O", 0.908, 0.1208, 0.7081], ["O", 0.5283, 0.2779, 0.518], ["O", 0.9808, 0.4815, 0.8898], ["O", 0.1891, 0.5427, 0.8615], ["Si", 0.2592, 0.3093, 0.7577], ["O", 0.6981, 0.7509, 0.7579], ["O", 0.0145, 0.4929, 0.8034], ["O", 0.3439, 0.3984, 0.8986], ["O", 0.7902, 0.5107, 0.4909], ["Si", 0.3052, 0.8021, 0.9056], ["O", 0.5018, 0.132, 0.7832], ["O", 0.1497, 0.8448, 0.7789], ["O", 0.3847, 0.2123, 0.8493], ["O", 0.7924, 0.3505, 0.8747], ["O", 0.3169, 0.2368, 0.554], ["Si", 0.4695, 0.2548, 0.8095], ["Si", 0.7123, 0.2592, 0.6619], ["Si", 0.087, 0.1272, 0.81], ["O", 0.625, 0.9887, 0.6233], ["O", 0.6294, 0.6272, 0.9758], ["Si", 0.4154, 0.5594, 0.5988], ["O", 0.2566, 0.8599, 0.9505], ["O", 0.1155, 0.0454, 0.5639], ["O", 0.9998, 0.026, 0.9065], ["Si", 0.081, 0.9122, 0.5847], ["Si", 0.2443, 0.7455, 0.6476], ["O", 0.349, 0.9421, 0.8026], ["Si", 0.3684, 0.9393, 0.4903], ["Si", 0.7397, 0.6343, 0.598], ["O", 0.0078, 0.4268, 0.4819], ["O", 0.9226, 0.8255, 0.7546], ["O", 0.9662, 0.9283, 0.6172], ["O", 0.5933, 0.3213, 0.8258], ["O", 0.0, 0.1908, 0.8464], ["O", 0.3463, 0.6573, 0.9099], ["O", 0.6024, 0.7569, 0.8775], ["O", 0.4939, 0.543, 0.6422], ["O", 0.3288, 0.8164, 0.6824], ["O", 0.7952, 0.0008, 0.9498], ["Si", 0.5902, 0.6494, 0.7581], ["Si", 0.0456, 0.5521, 0.85], ["O", 0.628, 0.0783, 0.5456], ["O", 0.7146, 0.209, 0.6126], ["Si", 0.3414, 0.2139, 0.605], ["Si", 0.0162, 0.6133, 0.6732], ["Si", 0.135, 0.7039, 0.5269], ["O", 0.8154, 0.8554, 0.8255], ["O", 0.2569, 0.1194, 0.6345], ["Si", 0.5775, 0.8506, 0.6251], ["O", 0.6095, 0.3601, 0.6704], ["O", 0.3485, 0.3783, 0.4783], ["Si", 0.635, 0.6248, 0.8556], ["Si", 0.3966, 0.3435, 0.5284], ["O", 0.8086, 0.929, 0.6797], ["O", 0.5904, 0.127, 0.9763], ["O", 0.4581, 0.874, 0.524], ["O", 0.439, 0.8497, 0.6038], ["Si", 0.5664, 0.1414, 0.5046], ["Si", 0.0427, 0.1649, 0.8966], ["O", 0.4776, 0.6531, 0.5643], ["O", 0.2989, 0.3305, 0.6363], ["O", 0.9656, 0.2617, 0.929], ["O", 0.997, 0.0484, 0.4905], ["O", 0.3936, 0.3623, 0.9835], ["Si", 0.5518, 0.8964, 0.8708], ["O", 0.6014, 0.502, 0.8828], ["O", 0.9899, 0.8682, 0.9708], ["O", 0.0543, 0.8182, 0.5444], ["O", 0.5698, 0.9233, 0.8195], ["O", 0.8263, 0.4357, 0.9558], ["O", 0.4428, 0.0697, 0.4854], ["O", 0.1831, 0.213, 0.899], ["O", 0.3959, 0.444, 0.5667], ["Si", 0.0392, 0.4549, 0.7543], ["Si", 0.2207, 0.2338, 0.6671], ["O", 0.6797, 0.1439, 0.6936], ["Si", 0.8823, 0.4022, 0.5079], ["Si", 0.6658, 0.5762, 0.5092], ["Si", 0.1264, 0.0716, 0.5116], ["O", 0.0944, 0.582, 0.5529], ["O", 0.9715, 0.3247, 0.7449], ["Si", 0.869, 0.7501, 0.8573], ["Si", 0.9523, 0.2579, 0.6989], ["Si", 0.7801, 0.0461, 0.7101], ["O", 0.3907, 0.3441, 0.7782], ["O", 0.8436, 0.3218, 0.6718], ["O", 0.5983, 0.2662, 0.9086], ["O", 0.5781, 0.6027, 0.8075], ["O", 0.185, 0.845, 0.6147], ["O", 0.8159, 0.2757, 0.4943], ["Si", 0.9126, 0.9297, 0.9322], ["O", 0.9852, 0.5484, 0.7187], ["Si", 0.2687, 0.5274, 0.9058]]}, "definitions": "The barrier for holes is the channel's valence edge less the insulator's, and that for electrons is the insulator's conduction edge less the channel's. By our own rule, the glass's valence edge passes over one filled level for every 20 anions, which in oxides usually puts it 0.2 to 0.7 eV under the highest, and with nitrogen can put it further. Its conduction edge passes over up to as many empty levels that are spread over fewer than ten atoms.", "run_times": ["r²SCAN and HSE06 on the channel's crystal in our DFT code (8 atoms): 15 s on 16 vCPUs (AMD EPYC).", "melt, quench and vibrations of the glass with PET-MAD, 6 runs (117 atoms): 2,438 to 2,602 s each on 4 vCPUs (AMD EPYC).", "r²SCAN relaxation of the glass in our DFT code, 6 runs (117 atoms): 114 to 294 s each on 16 vCPUs (AMD EPYC, Intel Xeon).", "levels of the glass in our DFT code, once with HSE06 and twice with dielectric-dependent PBE0, 6 runs (117 atoms): 205 to 374 s each on 16 vCPUs (AMD EPYC, Intel Xeon).", "melt and quench of the insulator on the channel with PET-MAD, 10 runs (235 atoms): 798 to 3,102 s each on 16 vCPUs (AMD EPYC, Intel Xeon).", "r²SCAN relaxation of the stack in our DFT code, 10 runs (235 atoms): 134 to 556 s each on 16 vCPUs (AMD EPYC, Intel Xeon)."]}